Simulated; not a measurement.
{"formula": "Si3N4", "space_group": "Fd-3m", "property": "sound speeds, the Debye temperature, and rough estimates of the thermal conductivity", "method": {"name": "Christoffel's equation for sound, starting from the crystal as relaxed in AM05", "program": "VASP 6.6.1", "run_in": "AM05", "by_quantity": ["Debye temperature, longitudinal speed of sound, transverse speed of sound: AM05, from the elastic constants"], "in_general": "The elastic constants, from strained cells in the ground state's own method, give the speeds and the Debye temperature. Cahill's model gives the conductivity of a glass, and Slack's formula a rough one for the crystal, with no scattering calculated and the anharmonicity guessed from Poisson's ratio. In our test on 51 measured crystals, with r²SCAN's elastic constants, Slack's was typically off by a factor of 2.6, either way. The ground state's own program gives the stresses. Our own scripts fit the elastic constants to them, and apply the published formulas."}, "values": {"longitudinal_sound_speed_of_a_polycrystal_in_km/s": 12.7, "shear_sound_speed_of_a_polycrystal_in_km/s": 7.96, "Debye_mean_of_the_sound_speeds_in_km/s": 8.68, "highest_sound_speed_in_any_direction_in_km/s": 13.67, "lowest_sound_speed_in_any_direction_in_km/s": 6.53, "acoustic_impedance_of_a_polycrystal_in_MRayl": 51.0, "Debye_temperature_from_the_elastic_constants_in_K": 1278, "least_lattice_thermal_conductivity_at_300_K_by_Cahill's_model_in_W/(m_K)": 1.84, "lattice_thermal_conductivity_at_300_K_by_Slack's_formula_in_W/(m_K)": 112.8}, "structure": {"origin_choice": 2, "cell": {"a": 7.742}, "sites": [["Si", "8a", 0.125, 0.125, 0.125], ["Si", "16d", 0.5, 0.5, 0.5], ["N", "32e", 0.2574, 0.2574, 0.2574]], "relaxed_in": "AM05", "starting_structure": "a calculated one from the Open Quantum Materials Database"}, "notes_on_the_results": {"notes": ["Sound, from the elastic constants by VASP's AM05: in a polycrystal 12.70 km/s lengthwise and 7.96 in shear, from a bulk modulus of 308 GPa, a shear modulus of 255 GPa and a density of 4.02 g/cm³. Its acoustic impedance is 51.0 MRayl.", "The three waves' speeds in km/s are 11.56, 9.10 and 9.10 along a. Over all directions they range from 6.53 to 13.67.", "Debye temperature: 1278 K, from a mean speed of 8.68 km/s, which is over the single crystal's directions and weights the slowest waves most.", "Cahill's model gives 1.84 W/(m K) at 300 K for the conductivity that its lattice would have as a glass, which is roughly the least that it could have.", "Slack's formula gives 110 W/(m K) at 300 K, for 14 atoms in the primitive cell and a Grüneisen parameter of 1.20, which is only guessed from Poisson's ratio, 0.18. No scattering of phonons was calculated."]}, "run_times": {"this_calculation": ["The learned potential PET-OMat, finite-difference Hessian to precondition DFT's relaxation, 2 runs (14 atoms): 8 to 9 s each on 4 vCPUs (AMD EPYC).", "VASP, AM05 relaxation in a fixed cell for the elastic constants, 2 runs (14 atoms, 6×6×6 k-mesh, 3 steps): 75 s to 1.8 min each on 16 vCPUs.", "Together these used 49 vCPU-minutes."]}}